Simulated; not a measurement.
{"formula": "CsHoZnTe3", "space_group": "Cmcm", "property": "point defect", "of": {"defect": "Li on Zn's site"}, "method": {"name": "r²SCAN+rVV10 supercell at one k-point, searched from several starting structures in PBEsol, corrected for its size, and set against HSE06's band edges", "program": "VASP 6.6.1, with our DFT code for the band edges and the permittivity, and pydefect 0.10.1 for the correction", "known_error": "Twenty-four acceptors' levels were 0.26 eV from measured ones on average, and mostly too deep; formation energies were 0.5 eV off for Schottky and Frenkel pairs, nearly all in halides, and a like calculation of neutral oxygen vacancies was 0.8 eV off."}, "notes": ["Charges from +1 to −1 were calculated, in a supercell of 48 atoms whose images lie 10.6 Å apart. There, at one mean-value k-point, away from Γ, VASP relaxed ten defect structures with PBEsol, and then, with r²SCAN+rVV10, the best at each charge that the defect held. A relaxation stops, often at its first step in the second functional, once it is predicted to gain under 4 meV more in the first or 8 meV in the second, and that gain is counted. One that runs out of steps may have up to 50 meV left. The size correction (after Kumagai and Oba) uses a static permittivity of 7.1 to 13.7 by axis.", "Only the nearest neighbours are listed, so longer bonds may be left out.", "The remaining notes are on the crystal's structure and ground state.", "Ho is calculated as trivalent, with its 4f electrons held in the core, so their moment and levels are left out. Its PAW file is pslibrary's, regenerated with an added f projector that was set by agreement with VASP.", "The gap in r²SCAN+rVV10 is typically 20 to 30% too narrow, by our tests.", "With spin–orbit coupling a gap in r²SCAN+rVV10 is usually too narrow, so it needn't be nearer the real one than the gap without.", "The ground state's values with spin–orbit coupling are our DFT code's without it, plus the changes that VASP finds in r²SCAN, since our DFT code can't add it with our PAW files that hold 4f electrons in the core."], "caution": "The crystal's structure or ground state is in some doubt; see the notes after the results.", "structure": {"cell": {"a": 4.364, "b": 16.744, "c": 11.568}, "sites": [["Cs", "4c", 0, 0.2554, 0.25], ["Ho", "4a", 0, 0, 0], ["Zn", "4c", 0, 0.5402, 0.25], ["Te", "4c", 0, 0.9419, 0.25], ["Te", "8f", 0, 0.3775, 0.5562]], "relaxed_in": "r²SCAN+rVV10", "starting_structure": "a measured one from the Crystallography Open Database"}, "values": {"host_band_gap_eV": 2.07, "stable_charges": [0, -1], "transition_levels": [{"charges": "0/-1", "above_valence_band_eV": 0.04, "below_conduction_band_eV": 2.03, "kind": "shallow acceptor"}], "formation_energy_with_fermi_level_at_valence_band_top_eV": {"+1": 1.14, "0": 0.56, "-1": 0.6}, "formation_energy_with_fermi_level_in_mid_gap_eV": -0.43, "growth_for_these_energies": {"favours_the_defect": "most", "chemical_potentials_from_elements_at_0_K_eV": {"Li": -1.74, "Zn": -1.16}, "in_equilibrium_with": ["solid CsHoTe₂ (structure by analogy)", "solid Li₂Te from the Materials Project", "solid CsHoTe₄ (structure by analogy)"]}}, "ground_state": {"method": "r²SCAN+rVV10", "program": "our DFT code", "energy_above_hull_meV_per_atom": 0, "magnetic_order_without_4f_moments": "none"}, "notes_on_the_results": {"notes": ["Aligned by the mean electrostatic potential, HSE06's valence-band top lies 0.22 eV below r²SCAN+rVV10's, and its conduction-band bottom 0.15 eV above r²SCAN+rVV10's, whose gap is 1.70 eV with the supercell's settings. These values leave out spin–orbit coupling, which narrows the ground state's gap by 0.23 eV. The 4f electrons of Ho are held in the core, so any band edge, level or trapping that they would bring is left out. Unless it is said below, a deep level stays put while those edges move, so its depth changes by that edge's shift.", "The level (0/−1) is shallow: no deeper state of its hole was found by a search that began in PBEsol, and a hydrogen-like model with a calculated band mass of 0.4 free-electron masses binds it by roughly 0.045 eV. No positive state was found to be stable in the gap (though the crossing (+1/−1) lies only 0.27 eV inside the valence band).", "At a charge of −1, it has 4 Te at 2.72 to 2.81 Å, where Zn had 4 Te at 2.63 to 2.73 Å.", "At a charge of +1 it or the atoms near it can rearrange, but the best such structure that was found misses being stable by 0.58 eV where it comes nearest: it has 4 Te at 2.61 to 2.72 Å, where Zn had 4 Te at 2.63 to 2.73 Å, and lies 1.2 Å off the site, and 2 Te atoms have moved 0.9 Å towards the defect's site, and two Te have formed a bond of 2.88 Å.", "With the Fermi level less than 1.47 eV below the conduction-band bottom its energy is below zero, so it would form until it had pushed the Fermi level back.", "The remaining notes are on the crystal's structure and ground state.", "The ground state's band edges weren't searched for again with spin–orbit coupling, so its gap with that may be too wide."]}, "run_times": {"this_property": ["Our DFT code, r²SCAN single point, 2 runs (12 atoms): 16 s (24 k-points) and 21 s (120 k-points) on 4 vCPUs (AMD EPYC).", "Our DFT code, r²SCAN single point with band energies (12 atoms, 24 k-points, bands at 49 k-points): 11 s on 16 vCPUs (Intel Xeon).", "Our DFT code, r²SCAN single point with band energies (12 atoms, 24 k-points, bands at 8 k-points): 17 s on 4 vCPUs (AMD EPYC).", "Our DFT code, HSE06 single point with band energies (12 atoms, 24 k-points, bands at 1 k-point): 3.4 min on 16 vCPUs (AMD EPYC).", "Our DFT code, r²SCAN single point with band energies (12 atoms, 81 k-points, bands at 4 k-points): 23 s on 4 vCPUs (AMD EPYC).", "Our DFT code, r²SCAN DFPT Γ-point phonons, permittivity and Born charges with their ground state (12 atoms, 48 k-points, 768-point k-mesh for the field's response in a reduced basis): 18 min on 16 vCPUs (AMD EPYC).", "pydefect, finite-size charge corrections, 12 runs: 2 to 4 s each on 4 vCPUs, summing to 27 s.", "Its runs, timed or not, include those on the perfect crystal, and any on an element, but not those behind its hull of competing phases."]}}